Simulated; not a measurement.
{"film": "amorphous In–Ga–Zn oxide (In:Ga:Zn = 2:3:1)", "defect": "an oxygen vacancy", "method": "Plane-wave PAW DFT in VASP 6.6.1, with the potentials In_d, Ga_d_GW, Zn, O and H, at 450 eV, in a periodic amorphous cell of about 72 metal atoms, made self-consistent at the one k-point (¼, ¼, ¼). Each run begins with a rough one in PBEsol, which in a charged cell gives a BRMIX warning, as it starts from neutral atoms. Every run is a single point at a structure that r²SCAN relaxed in our DFT code, in a cell that a learned potential had quenched. A defect's structure is a minimum from a search about one site. It needn't be the lowest there, nor its charge the stable one. The cell has one defect for about 100 O, and a uniform background cancels any charge. Its O are matched to the perfect film's by the least movement, which also names any vacant site, and a distance from the defect is from the nearest of that site and its H. The O K edge is the absorption of X-rays by one O's 1s electron, in the dipole approximation, as the mean of three polarisations. The cell is made self-consistent, without spin, with a whole 1s electron or half of one taken from that O and from the cell, in the meta-GGA r²SCAN or LAK. With that density held, the empty levels are found at four special k-points. A line's energy is its level, plus the cost in total energy of the whole hole in the same functional, plus one constant for each method, which puts crystalline ZnO's highest peak at 537.6 eV, the median of seven published spectra, which span 1.1 eV. Lines are Gaussians, 1 eV wide at half height, and there are no vibrations or excitations of a second electron. Everything is for 528 to 548 eV. The edge is where the cross-section first reaches 0.25 Mb, the mean energy is weighted by it, and a peak is a maximum that stands out by 3% of the highest. An initial-state shift is the depth of r²SCAN's 1s level with no hole, less the mean in the perfect cell. For that, the levels of the half of the atoms that lie furthest from the defect are aligned with the perfect cell's. The O is the hydroxyl's, or at a vacancy the one within 4 Å whose level the vacancy changes most, up or down. It's compared with the O at the same site of the perfect film. A film's spectrum would be the mean over all its O. In, Ga and Zn count as bonded to O within 2.65, 2.35 and 2.5 Å, and to H within 2.45, 2.2 and 2.25, and H to O within 1.3. Sites with no such form, which can be most of them, give no value. Two sites that lead to one form count once, and a quantity is over those that have it in all its methods.", "film's_making": "The film is modelled by 8 cubic, periodic and stoichiometric cells of 174 atoms, with no surface and no hydrogen of their own. A learned potential cooled each from a melt, at 10 K/ps from 1,900 to 700 K, at no pressure. r²SCAN relaxed the cells to zero pressure, though a cube keeps a shear stress of about 1 GPa, and aged them: it put a vacancy (neutral, and +2) or a proton at each O, or a hydride beside each metal atom, relaxed, undid that and relaxed again, and kept any form that was over 0.04 eV lower with no O–O or metal–metal bond. A wider search can still find lower ones. A sputtered or ALD film isn't made so, and its structure may differ.", "known_errors": "At three sites in r²SCAN with a whole hole, a 3×3×3 mesh in place of the four k-points changed the cross-section by 1% on average, and moved the edge and peaks by at most 0.1 eV, though a faint peak can come or go. No larger cell was tried, and no second code has repeated a spectrum.", "lab_check": "Six measured peaks of crystalline β-Ga₂O₃, In₂O₃ and Mg(OH)₂ were compared with our nearest ones. On the scale that we had fixed beforehand, from the highest peaks of ZnO and MgO, r²SCAN's with a whole hole were 1.0 eV off on average, or 30% of the peaks' spacing, which misses our bar of 15%. That matched different peaks of MgO, so after seeing the spectra we set the scale here on ZnO alone. On it the miss is 0.5 eV (15%) with a whole hole in either functional, which is no fresh test. Half a hole does as well on the oxides, but gives no separate first peak in the hydroxide. The heights weren't checked, and we found no measured spectrum of a film like these or of a defect.", "summary_of": "O K edges", "density_g/cm³": 5.81, "cells": 8, "the change from the perfect film in the edge of the most changed O within 4 Å at charge +2, in eV": {"values": 36, "how_many_of_those_are_of_a_form_that": {"leaves a lasting rearrangement of the film": 15, "lies over another that a wider search found at its site": 6}, "mean": {"r²SCAN, whole hole": -0.03, "r²SCAN, half a hole": -0.07, "LAK, whole hole": -0.07}, "standard_deviation": {"r²SCAN, whole hole": 0.48, "r²SCAN, half a hole": 0.51, "LAK, whole hole": 0.5}, "most": {"r²SCAN, whole hole": 0.96, "r²SCAN, half a hole": 0.94}, "mean_by_the_atom's_neighbours,_or_for_a_hydroxyl's_H_by_its_O's": {"In2Ga (8 values)": {"r²SCAN, whole hole": -0.25, "r²SCAN, half a hole": -0.28, "LAK, whole hole": -0.28}, "In2GaZn (5 values)": {"r²SCAN, whole hole": 0.15, "r²SCAN, half a hole": 0.08, "LAK, whole hole": 0.13}, "InGa2 (7 values)": {"r²SCAN, whole hole": 0.19, "r²SCAN, half a hole": 0.15, "LAK, whole hole": 0.15}, "InGa2Zn (4 values)": {"r²SCAN, whole hole": 0.08, "r²SCAN, half a hole": 0.13, "LAK, whole hole": 0.02}}}, "the change from the perfect film in the edge of the most changed O within 4 Å at charge 0, in eV": {"values": 32, "how_many_of_those_are_of_a_form_that": {"is shallow in r²SCAN, and may ionise in a larger cell": 1, "leaves a lasting rearrangement of the film": 3}, "mean": {"r²SCAN, whole hole": -0.24, "r²SCAN, half a hole": -0.36, "LAK, whole hole": -0.24}, "standard_deviation": {"r²SCAN, whole hole": 0.41, "r²SCAN, half a hole": 0.43, "LAK, whole hole": 0.41}, "most": {"r²SCAN, whole hole": 0.52, "r²SCAN, half a hole": 0.47, "LAK, whole hole": 0.54}, "mean_by_the_atom's_neighbours,_or_for_a_hydroxyl's_H_by_its_O's": {"In2Ga (6 values)": {"r²SCAN, whole hole": -0.39, "r²SCAN, half a hole": -0.54, "LAK, whole hole": -0.39}, "In2GaZn (3 values)": {"r²SCAN, whole hole": 0.21, "r²SCAN, half a hole": 0.17, "LAK, whole hole": 0.2}, "In3Zn (3 values)": {"r²SCAN, whole hole": -0.45, "r²SCAN, half a hole": -0.56, "LAK, whole hole": -0.46}, "InGa2 (5 values)": {"r²SCAN, whole hole": -0.41, "r²SCAN, half a hole": -0.58, "LAK, whole hole": -0.43}, "InGaZn (4 values)": {"r²SCAN, whole hole": -0.07, "r²SCAN, half a hole": -0.23, "LAK, whole hole": -0.05}}}, "the change from the perfect film in the mean energy of the most changed O within 4 Å at charge +2, in eV": {"values": 36, "how_many_of_those_are_of_a_form_that": {"leaves a lasting rearrangement of the film": 15, "lies over another that a wider search found at its site": 6}, "mean": {"r²SCAN, whole hole": -0.16, "r²SCAN, half a hole": -0.19, "LAK, whole hole": -0.17}, "standard_deviation": {"r²SCAN, whole hole": 0.29, "r²SCAN, half a hole": 0.32, "LAK, whole hole": 0.29}, "least": {"r²SCAN, whole hole": -1.11, "r²SCAN, half a hole": -1.17, "LAK, whole hole": -1.11}, "most": {"r²SCAN, whole hole": 0.3, "r²SCAN, half a hole": 0.39, "LAK, whole hole": 0.27}, "mean_by_the_atom's_neighbours,_or_for_a_hydroxyl's_H_by_its_O's": {"In2Ga (8 values)": {"r²SCAN, whole hole": -0.04, "r²SCAN, half a hole": -0.08, "LAK, whole hole": -0.06}, "In2GaZn (5 values)": {"r²SCAN, whole hole": -0.44, "r²SCAN, half a hole": -0.47, "LAK, whole hole": -0.43}, "InGa2 (7 values)": {"r²SCAN, whole hole": -0.06, "r²SCAN, half a hole": -0.05, "LAK, whole hole": -0.08}, "InGa2Zn (4 values)": {"r²SCAN, whole hole": -0.22, "r²SCAN, half a hole": -0.28, "LAK, whole hole": -0.25}}}, "the change from the perfect film in the mean energy of the most changed O within 4 Å at charge 0, in eV": {"values": 32, "how_many_of_those_are_of_a_form_that": {"is shallow in r²SCAN, and may ionise in a larger cell": 1, "leaves a lasting rearrangement of the film": 3}, "mean": {"r²SCAN, whole hole": -0.05, "r²SCAN, half a hole": -0.12, "LAK, whole hole": -0.06}, "standard_deviation": {"r²SCAN, whole hole": 0.28, "r²SCAN, half a hole": 0.28, "LAK, whole hole": 0.28}, "most": {"r²SCAN, whole hole": 0.52, "r²SCAN, half a hole": 0.41, "LAK, whole hole": 0.52}, "mean_by_the_atom's_neighbours,_or_for_a_hydroxyl's_H_by_its_O's": {"In2Ga (6 values)": {"r²SCAN, whole hole": -0.01, "r²SCAN, half a hole": -0.06, "LAK, whole hole": -0.01}, "In2GaZn (3 values)": {"r²SCAN, whole hole": 0.06, "r²SCAN, half a hole": 0.05, "LAK, whole hole": 0.07}, "In3Zn (3 values)": {"r²SCAN, whole hole": -0.04, "r²SCAN, half a hole": -0.12, "LAK, whole hole": -0.04}, "InGa2 (5 values)": {"r²SCAN, whole hole": -0.06, "r²SCAN, half a hole": -0.14, "LAK, whole hole": -0.05}, "InGaZn (4 values)": {"r²SCAN, whole hole": -0.08, "r²SCAN, half a hole": -0.19, "LAK, whole hole": -0.09}}}, "the edge of the most changed O within 4 Å at charge +2, in eV": {"values": 36, "how_many_of_those_are_of_a_form_that": {"leaves a lasting rearrangement of the film": 15, "lies over another that a wider search found at its site": 6}, "mean": {"r²SCAN, whole hole": 532.01, "r²SCAN, half a hole": 531.91, "LAK, whole hole": 531.92}, "standard_deviation": {"r²SCAN, whole hole": 0.53, "r²SCAN, half a hole": 0.54, "LAK, whole hole": 0.56}, "most": {"r²SCAN, whole hole": 532.92, "r²SCAN, half a hole": 532.96, "LAK, whole hole": 532.88}, "mean_by_the_atom's_neighbours,_or_for_a_hydroxyl's_H_by_its_O's": {"In2Ga (8 values)": {"r²SCAN, whole hole": 531.65, "r²SCAN, half a hole": 531.54, "LAK, whole hole": 531.59}, "In2GaZn (5 values)": {"r²SCAN, whole hole": 531.86, "r²SCAN, half a hole": 531.65, "LAK, whole hole": 531.78}, "InGa2 (7 values)": {"r²SCAN, whole hole": 532.41, "r²SCAN, half a hole": 532.37, "LAK, whole hole": 532.34}, "InGa2Zn (4 values)": {"r²SCAN, whole hole": 532.42, "r²SCAN, half a hole": 532.37, "LAK, whole hole": 532.31}}}, "the edge of the most changed O within 4 Å at charge 0, in eV": {"values": 32, "how_many_of_those_are_of_a_form_that": {"is shallow in r²SCAN, and may ionise in a larger cell": 1, "leaves a lasting rearrangement of the film": 3}, "mean": {"r²SCAN, whole hole": 531.83, "r²SCAN, half a hole": 531.68, "LAK, whole hole": 531.78}, "standard_deviation": {"r²SCAN, whole hole": 0.62, "r²SCAN, half a hole": 0.7, "LAK, whole hole": 0.63}, "least": {"r²SCAN, whole hole": 530.68, "r²SCAN, half a hole": 530.29, "LAK, whole hole": 530.56}, "most": {"r²SCAN, whole hole": 533.31, "r²SCAN, half a hole": 533.3, "LAK, whole hole": 533.3}, "mean_by_the_atom's_neighbours,_or_for_a_hydroxyl's_H_by_its_O's": {"In2Ga (6 values)": {"r²SCAN, whole hole": 531.53, "r²SCAN, half a hole": 531.33, "LAK, whole hole": 531.49}, "In2GaZn (3 values)": {"r²SCAN, whole hole": 532.21, "r²SCAN, half a hole": 532.08, "LAK, whole hole": 532.18}, "In3Zn (3 values)": {"r²SCAN, whole hole": 531.31, "r²SCAN, half a hole": 531.08, "LAK, whole hole": 531.26}, "InGa2 (5 values)": {"r²SCAN, whole hole": 531.82, "r²SCAN, half a hole": 531.68, "LAK, whole hole": 531.77}, "InGaZn (4 values)": {"r²SCAN, whole hole": 531.69, "r²SCAN, half a hole": 531.55, "LAK, whole hole": 531.66}}}, "the mean energy of the most changed O within 4 Å at charge +2, in eV": {"values": 36, "how_many_of_those_are_of_a_form_that": {"leaves a lasting rearrangement of the film": 15, "lies over another that a wider search found at its site": 6}, "mean": {"r²SCAN, whole hole": 538.44, "r²SCAN, half a hole": 538.7, "LAK, whole hole": 538.41}, "standard_deviation": {"r²SCAN, whole hole": 0.26, "r²SCAN, half a hole": 0.32, "LAK, whole hole": 0.26}, "least": {"r²SCAN, whole hole": 537.75, "r²SCAN, half a hole": 537.96, "LAK, whole hole": 537.71}, "most": {"r²SCAN, whole hole": 539.0, "r²SCAN, half a hole": 539.4, "LAK, whole hole": 538.98}, "mean_by_the_atom's_neighbours,_or_for_a_hydroxyl's_H_by_its_O's": {"In2Ga (8 values)": {"r²SCAN, whole hole": 538.48, "r²SCAN, half a hole": 538.7, "LAK, whole hole": 538.44}, "In2GaZn (5 values)": {"r²SCAN, whole hole": 538.16, "r²SCAN, half a hole": 538.39, "LAK, whole hole": 538.13}, "InGa2 (7 values)": {"r²SCAN, whole hole": 538.56, "r²SCAN, half a hole": 538.89, "LAK, whole hole": 538.53}, "InGa2Zn (4 values)": {"r²SCAN, whole hole": 538.62, "r²SCAN, half a hole": 538.93, "LAK, whole hole": 538.57}}}, "the mean energy of the most changed O within 4 Å at charge 0, in eV": {"values": 32, "how_many_of_those_are_of_a_form_that": {"is shallow in r²SCAN, and may ionise in a larger cell": 1, "leaves a lasting rearrangement of the film": 3}, "mean": {"r²SCAN, whole hole": 538.5, "r²SCAN, half a hole": 538.71, "LAK, whole hole": 538.47}, "standard_deviation": {"r²SCAN, whole hole": 0.3, "r²SCAN, half a hole": 0.39, "LAK, whole hole": 0.3}, "most": {"r²SCAN, whole hole": 539.25, "r²SCAN, half a hole": 539.6, "LAK, whole hole": 539.25}, "mean_by_the_atom's_neighbours,_or_for_a_hydroxyl's_H_by_its_O's": {"In2Ga (6 values)": {"r²SCAN, whole hole": 538.49, "r²SCAN, half a hole": 538.66, "LAK, whole hole": 538.46}, "In2GaZn (3 values)": {"r²SCAN, whole hole": 538.53, "r²SCAN, half a hole": 538.76, "LAK, whole hole": 538.51}, "In3Zn (3 values)": {"r²SCAN, whole hole": 538.23, "r²SCAN, half a hole": 538.31, "LAK, whole hole": 538.21}, "InGa2 (5 values)": {"r²SCAN, whole hole": 538.73, "r²SCAN, half a hole": 539.05, "LAK, whole hole": 538.72}, "InGaZn (4 values)": {"r²SCAN, whole hole": 538.33, "r²SCAN, half a hole": 538.46, "LAK, whole hole": 538.28}}}}